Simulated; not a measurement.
{"formula": "Ag2Sc2ZrS6", "space_group": "P-31m", "property": "electric field gradients and quadrupole couplings", "method": {"name": "r²SCAN", "program": "dft", "known_error": "In our tests on 74 crystals, 83 quadrupole couplings of various elements lay typically 10% from the measured ones, and within 25% four times in five, though small ones can be far off."}, "notes": ["The gradients are for atoms at rest. Vzz is the tensor's principal value of largest size. A coupling is the size of eQVzz/h, for the isotope's tabulated quadrupole moment Q (Stone, IAEA, INDC(NDS)-0833, 2021).", "The remaining notes are on the crystal's structure and ground state.", "r²SCAN puts Cu's and Ag's filled d levels too high, so such a compound's gap is typically 0.6 to 1.1 eV too narrow, and can close."], "structure": {"cell": {"a": 6.403, "c": 6.392}, "sites": [["Ag", "2c", "1/3", "2/3", 0], ["Sc", "2d", "1/3", "2/3", 0.5], ["Zr", "1b", 0, 0, 0.5], ["S", "6k", 0.3311, 0, 0.2726]], "relaxed_in": "r²SCAN", "starting_structure": "a calculated one from the Alexandria database"}, "values": {"sites": {"Ag": {"Vzz_1e21_V_per_m2": -0.45, "asymmetry": 0.0}, "Sc": {"Vzz_1e21_V_per_m2": -0.079, "asymmetry": 0.0, "Vzz_axis": "along c", "isotope": "45Sc", "quadrupole_coupling_size_MHz": 0.42, "highest_NQR_line_MHz": 0.09}, "Zr": {"Vzz_1e21_V_per_m2": -0.46, "asymmetry": 0.0, "isotope": "91Zr", "quadrupole_coupling_size_MHz": 1.97, "highest_NQR_line_MHz": 0.592}, "S": {"Vzz_1e21_V_per_m2": -3.25, "asymmetry": 0.31, "isotope": "33S", "quadrupole_coupling_size_MHz": 5.46, "highest_NQR_line_MHz": 2.77}}}, "ground_state": {"method": "r²SCAN", "program": "dft", "energy_above_hull_meV_per_atom": 19, "magnetic_order": "none"}, "run_times": {"this_property": ["r²SCAN single point with electric field gradients (11 atoms, 192 k-points): 13 s on 4 vCPUs (AMD EPYC)."]}}